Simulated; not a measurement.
{"formula": "BaCaPtO3", "space_group": "C2/m", "property": "large polarons", "method": {"name": "r²SCAN, by Fröhlich's model and Feynman's solution of it, from the band masses, the Born charges and the vibrations at Γ", "program": "dft", "known_error": "In our tests on six simple semiconductors and halides, the electrons' coupling lay within 20% of the value that follows from measurements in five (listed by Devreese, arXiv:cond-mat/0004497) and was half of it in CuCl (whose measured phonon we took from memory), and holes, edges of d or f bands and compounds of Pb, Bi or Po weren't tested."}, "notes": ["Spin–orbit coupling is left out. Where an edge is made of the levels of Pt, other than s levels, it can change that carrier's mass severalfold, and the other values change with the mass.", "Masses are in electron masses, at the polar phonons' energy from each band edge, and α is the Fröhlich coupling. The model leaves out short-range forces, which can trap a carrier whatever its α.", "Here k is in the reciprocal vectors of the cell that is given.", "The remaining notes are on the crystal's structure and ground state.", "In our tests on compounds of Rh, Ir, Pd, Pt or Au with oxygen or a halogen, the gap in r²SCAN was typically 30 to 50% narrower than HSE06's, which may itself be too wide."], "caution": "Some of these results are doubtful; see the notes after them.", "structure": {"cell": {"a": 13.227, "b": 3.959, "c": 7.354, "beta": 105.84}, "sites": [["Ba", "4i", 0.1439, 0, 0.076], ["Ca", "4i", 0.1497, 0, 0.5693], ["Pt", "4i", 0.4977, 0, 0.7336], ["O", "4i", -0.0006, 0, 0.3041], ["O", "4i", 0.335, 0, 0.6466], ["O", "4i", 0.3418, 0, 0.1931]], "relaxed_in": "r²SCAN", "starting_structure": "a calculated one from the Alexandria database"}, "values": {"electron_frohlich_coupling": null, "electron_polaron_binding_meV": null, "electron_polaron_mass_m_e": null, "hole_frohlich_coupling": 3.46, "hole_polaron_binding_meV": 157, "hole_polaron_mass_m_e": 6.2, "mean_longitudinal_polar_phonon_meV": 42}, "ground_state": {"method": "r²SCAN", "program": "dft", "energy_above_hull_meV_per_atom": 59, "magnetic_order": "none"}, "notes_on_the_results": {"notes": ["ε∞ is 5.67 and ε₀ is 16.8, and 1/ε∞ − 1/ε₀, as a mean over directions, is 0.117. The longitudinal polar modes that screen most lie between 18 and 87 meV. One mean stands for them only roughly.", "Electrons, at the zone-boundary point k = (1, 0, 0): the conductivity mass is 0.45, and α uses ⟨√m⟩² = 1.1. Summed over the polar modes, α is 2.35, and with a mean phonon of 43 meV the length √(ħ/2mω) is 8.8 Å. The polaron is bound by 105 meV, and its mass is 1.2. With the band's anisotropy, the coupling adds to the polaron's mass, to first order, as α = 4.46 would in a round band. By direction and band, the masses run from about 0.15 to 21 or more, so one mass stands for them only roughly. The conductivity mass and the polaron's mass are unsure, since they depend on how the band is interpolated and averaged between the calculated directions. The band is no ellipsoid, and by a rough estimate its warping could change the polaron's mass by a tenth to a fifth. None of these numbers for the electrons counts as a value, since in r²SCAN another valley at Γ, or a flat stretch of the band, lies within 0.05 eV of their edge, and the model leaves that out.", "Holes, at the zone-boundary point k = (0.5, 0.5, 0): the conductivity mass is 2.0, and α uses ⟨√m⟩² = 2.5. Summed over the polar modes, α is 3.46, and with a mean phonon of 43 meV the length √(ħ/2mω) is 5.9 Å. The polaron is bound by 157 meV, and its mass is 6.2. With the band's anisotropy, the coupling adds to the polaron's mass, to first order, as α = 5.02 would in a round band. By direction and band, the masses run from about 0.82 to 15 or more, so one mass stands for them only roughly. So heavy a carrier, with so short a length, may really be a small polaron, which this model doesn't describe. The band is no ellipsoid, and by a rough estimate its warping could change the polaron's mass by a tenth to a fifth.", "Each band within 0.12 eV of an edge is calculated out to 0.4 Å⁻¹ from it, and interpolated smoothly between the calculated directions. The conductivity mass is from the carriers' mean squared speed in those bands, by Boltzmann's weights. Their kT is set to two fifths of the phonons' energy, so that a parabolic band's current would be carried at that energy.", "For the coupling and the range of masses, a band is taken as a parabola in each direction, which understates α and the polaron's mass where it flattens further out. Where it doesn't reach the phonons' energy, the parabola is fitted where it comes nearest to that, and is rough. In the coupling, a split-off band counts by its Boltzmann factor at 300 K, or is left out if it's over 0.04 eV away and flat in some direction. A polaron's mass is the conductivity mass times the factor that Feynman's whole solution gives for the ellipsoid that best fits its band.", "With so narrow a calculated gap, ε∞ and a light band's mass can be far off, and the polarons' values with them."]}, "run_times": {"this_property": ["r²SCAN DFPT Γ-point phonons, permittivity and Born charges with their ground state (12 atoms, 128 k-points, further k-points of its own for the field's response): 2.0 min on 16 vCPUs (Intel Xeon).", "r²SCAN single point with band energies, 2 runs (12 atoms, 60 k-points): 6 s (bands at 105 k-points) and 8 s (bands at 189 k-points) on 16 vCPUs (AMD EPYC).", "r²SCAN single point with band energies, 2 runs (12 atoms, 60 k-points, bands at 5 k-points): 7 s each on 4 vCPUs (AMD EPYC).", "r²SCAN single point with band energies (12 atoms, 60 k-points, bands at 190 k-points): 27 s on 4 vCPUs (Intel Xeon).", "Together these used 38 vCPU-minutes."]}}